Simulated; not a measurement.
{"formula": "Cs2ZrW3O12", "space_group": "C2", "property": "refractive index and optical absorption", "method": {"name": "r²SCAN by independent particles, moved to HSE06's gap, without excitons, local fields, phonons or spin–orbit coupling", "program": "dft", "known_error": "In our tests on 54 crystals with direct gaps over 1.2 eV, it missed the refractive index measured below the gap by 3% on average, while Abbe numbers were about a quarter too high, and absorption near the edge was often only half the measured."}, "notes": ["If p, d or f levels of W form a band edge, spin–orbit coupling mixes them, which can brighten a weak or forbidden transition, though not one that parity forbids.", "The onsets share the error of HSE06's gap. In our tests on 35 oxides of early transition metals to which it gave over 4 eV, HSE06's gap was always wider than the measured one, mostly an edge of absorption, by 1.0 eV on average.", "Coordinates of k are in the reciprocal axes of the conventional cell.", "The remaining notes are on the crystal's structure and ground state.", "In a wide-gap oxide of Ti, V, Nb, Ta, Mo or W, the gap in r²SCAN is typically 0 to 15% below the measured edge of absorption, by our tests."], "structure": {"cell": {"a": 12.877, "b": 7.465, "c": 7.391, "beta": 125.52}, "sites": [["Cs", "4c", 0.1285, 0, 0.8789], ["Zr", "2a", 0, 0.4683, 0], ["W", "2b", 0, 0.516, 0.5], ["W", "4c", 0.247, 0.2602, 0.5147], ["O", "4c", 0.0626, 0.4694, 0.7955], ["O", "4c", 0.1273, 0.3029, 0.5628], ["O", "4c", 0.1215, 0.6724, 0.5539], ["O", "4c", 0.1353, 0.2759, 0.204], ["O", "4c", 0.1317, 0.6666, 0.2044], ["O", "4c", 0.1897, 0.9828, 0.4402]], "relaxed_in": "r²SCAN", "starting_structure": "a calculated one from the Materials Project"}, "values": {"refractive_index_at_long_wavelengths": 2.04, "electronic_permittivity": 4.17, "refractive_index_at_589_nm": 2.1, "refractive_index_at_589_nm_by_polarisation": {"along b": 2.05, "along a": 2.1, "perpendicular to the ab plane": 2.16}, "birefringence_at_long_wavelengths": 0.096, "birefringence_at_589_nm": 0.109, "abbe_number": 24, "onset_of_direct_absorption_at_1_per_μm_eV": 4.64, "onset_above_band_gap_eV": 0.24, "onset_of_direct_absorption_at_10_per_μm_eV": 5.16, "direct_absorption_at_589_nm_per_μm": 0, "efficiency_of_an_ideal_solar_cell_0.5_μm_thick_by_direct_absorption_percent": 0.0}, "ground_state": {"method": "r²SCAN", "program": "dft", "energy_above_hull_meV_per_atom": 0, "magnetic_order": "none"}, "notes_on_the_results": {"notes": ["Every transition is moved up by 1.01 eV, which makes the least direct gap 4.42 eV, as in HSE06. That is also its band gap, to within 0.02 eV.", "The transition across r²SCAN's least direct gap, at the zone-boundary point k = (1, 0, 0), is weak: its Kane energy 2|p|²/m is 0.03 eV, as a mean over polarisations. The first transition at that point whose mean Kane energy is 1 eV or more lies 0.90 eV higher.", "The polarisations' onsets lie close together: their spread, from where one reaches 1 per μm to where all do, is 0.07 eV.", "Up to 11 eV, the mean ε₂, smoothed by 0.1 eV, has a peak of 10 at 5.8 eV.", "Spin–orbit coupling, which is left out, narrows the band gap by 0.05 eV, but hardly changes the least direct one."]}, "run_times": {"this_property": ["HSE06 single point with band energies (18 atoms, 16 k-points, bands at 3 k-points): 37 s on 16 vCPUs (Intel Xeon).", "r²SCAN single point with independent-particle optics (18 atoms, 4×4×4 k-mesh, 152 bands, k·p interpolation between the k-points): 2.6 min on 4 vCPUs (Intel Xeon).", "r²SCAN single point with independent-particle optics (18 atoms, 4×4×4 k-mesh, 1 k-point for the optics, 50 empty bands): 67 s on 4 vCPUs (Intel Xeon).", "Together these used 25 vCPU-minutes."]}}